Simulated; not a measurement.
{"formula": "NaPd3Sn2", "space_group": "P6mm", "property": "Bader charges", "method": {"name": "r²SCAN, with Bader's analysis of the density", "program": "our DFT code", "known_error": "In our tests on over 100 crystals, our DFT code's and VASP's mean charges of an element differed by 0.01 e in the median, and by about 0.3 e at most, in perchlorates, where our DFT code's match a calculation with all the electrons."}, "notes": ["A Bader charge is not an oxidation state: in a salt it's usually smaller, and in an alloy it also counts how the atoms share the space.", "Our own script averages the atoms' charges, and gives any maximum of the density on a bond between two like atoms of a non-metal or metalloid to those atoms.", "Electrons between the atoms, as in an electride, count as an atom's unless the density has a maximum there.", "The values leave out spin–orbit coupling."], "caution": "The crystal's structure or ground state is in some doubt; see the notes after the results.", "structure": {"cell": {"a": 5.753, "c": 4.272}, "sites": [["Na", "1a", 0, 0, 0], ["Pd", "3c", 0.5, 0, 0.2193], ["Sn", "2b", "1/3", "2/3", 0.7181]], "relaxed_in": "r²SCAN", "starting_structure": "a calculated one from the Materials Project"}, "values": {"mean_charges_e": {"Na": 0.82, "Pd": -0.56, "Sn": 0.43}, "mean_basin_volumes_Å3": {"Na": 10.0, "Pd": 22.2, "Sn": 22.9}}, "ground_state": {"method": "r²SCAN", "program": "our DFT code", "energy_above_hull_meV_per_atom": 0, "magnetic_order": "none"}, "notes_on_the_results": {"notes": ["The remaining notes are on the crystal's structure and ground state.", "Learned potentials relaxed some other structures of this formula and put them higher, and DFT didn't calculate them, so one may still be lower."]}, "run_times": {"this_property": ["Our DFT code, r²SCAN single point with Bader charges (6 atoms, 972 k-points): 30 s on 4 vCPUs (Intel Xeon)."]}}